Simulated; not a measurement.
{"series": "Substitutional Pt at the 90° Shockley partial (double period) in diamond-cubic elements", "what_changes": "the host", "about": "These values are gathered from the members' own records, and the series may have further members that aren't given here. A pair of members is compared in the methods that have both. The methods disagree on it if two put it in opposite orders, each by more than any stated margin, and it's otherwise too close to tell if one is within that margin. Signs are counted likewise. A percentage is null where the mean size is within the margin. Agreement between methods doesn't show that they're right.", "quantities": [{"quantity": "the binding energy at the best place found, with the Fermi level at mid-gap unless a note says otherwise, in eV (positive for attraction)", "methods_and_checks": ["Plane-wave PAW DFT, on periodic arrays of dislocations 1 to 4 nm apart. r²SCAN relaxed the structures, and the other methods are single points. This kind of calculation missed its small check against measurements. In Si, r²SCAN binds neutral O 44% and neutral B 90% more strongly than measured, and neutral Au 53% more weakly, though measurements average over sites. A weaker check of sites, mostly against images of nitride alloys, passed with 9 of 10: in eight cases in GaN, AlN and diamond (four from one experiment) r²SCAN puts the solute on the observed side of the core, as its size alone would, and in GaN it picks the dislocation that gathers more Al, but not the one that gathers more Mg. Binding energies in other hosts, and the charge levels, are unchecked."], "members": [{"member": "Si", "r²SCAN": 1.09, "HSE06": 1.2, "dielectric-dependent r²SCAN hybrid": 1.15}, {"member": "Ge", "note": "Its charge is −2 at the core and 0 in the perfect crystal. Its record lists doubts.", "r²SCAN": 0.86, "HSE06": 1.11, "dielectric-dependent r²SCAN hybrid": 0.96}], "agreement": {"margin": 0.03, "all methods": {"on_each_member's_sign": {"agree": 2, "disagree": 0}, "on_each_pair's_order": {"agree": 1, "disagree": 0}}, "HSE06 against r²SCAN": {"on_each_member's_sign": {"agree": 2, "disagree": 0}, "on_each_pair's_order": {"agree": 1, "disagree": 0}, "mean_difference": 0.18, "mean_absolute_difference_as_percent_of_the_mean_size": 18.5, "mean_absolute_difference_in_changes_between_members_as_percent_of_their_mean_size": 60.9}, "dielectric-dependent r²SCAN hybrid against r²SCAN": {"on_each_member's_sign": {"agree": 2, "disagree": 0}, "on_each_pair's_order": {"agree": 1, "disagree": 0}, "mean_difference": 0.08, "mean_absolute_difference_as_percent_of_the_mean_size": 8.2, "mean_absolute_difference_in_changes_between_members_as_percent_of_their_mean_size": 17.4}}}]}